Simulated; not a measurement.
{"formula": "YIrGa4Al", "space_group": "P4/mmm", "property": "optical response and colour of a metal", "method": {"name": "r²SCAN", "program": "dft", "known_error": "In our tests on 21 metals, its reflectance near 633 nm missed the measured one by 4 percentage points in the median, but by 19 to 28 in copper, TiN and AuAl₂, and in an earlier test by 38 in VN."}, "notes": ["The spectrum is that of independent particles, without local fields or spin–orbit coupling. The free electrons' damping isn't calculated, but taken as 0.1 eV. The transitions between bands are smeared by 0.1 eV, and their lifetimes, which would smooth peaks and dips, are left out.", "A reflectance is a flat surface's at normal incidence, and the colour is that of its mirror reflection in daylight. They and ε are means over polarisations. The film is free-standing and has that mean ε, and the sunlight is AM1.5G. The sphere is far smaller than the wavelength, and a value for a range is a mean over photon energy. The dip is the lowest clear local minimum from 390 to 750 nm, and its place is only rough.", "The lowest plasmon is taken as the first energy at which ε₁ rises through zero with an ε₂ under 2, or under 5 if that zero is sharp. The strongest peak of energy loss can lie far higher. Over 8 eV ε₁ often grazes zero, so the plasmon can be many eV wide, and another zero could have counted. Its energy hasn't been tested against measurement."], "structure": {"cell": {"a": 4.323, "c": 6.777}, "sites": [["Y", "1a", 0, 0, 0], ["Ir", "1b", 0, 0, 0.5], ["Ga", "4i", 0, 0.5, 0.3026], ["Al", "1c", 0.5, 0.5, 0]], "relaxed_in": "r²SCAN", "starting_structure": "a calculated one from the Open Quantum Materials Database"}, "values": {"unscreened_plasma_energy_of_free_electrons_eV": 5.1, "least_unscreened_plasma_energy_over_polarisations_eV": 4.39, "polarisation_of_plasmon_and_onset": "across c", "lowest_plasmon_eV": 15.08, "interband_onset_eV": null, "reflectance_percent": {"450 nm": 47, "550 nm": 56, "633 nm": 57, "650 nm": 57}, "permittivity_at_633_nm": {"ε1": -1.6, "ε2": 20}, "dip_in_reflectance": {"wavelength_nm": 430, "reflectance_percent": 46}, "interband_ε2": {"0.5 eV": 37, "0.75 eV": 38, "1 eV": 34, "1.25 eV": 25, "1.5 eV": 21, "2 eV": 20, "3 eV": 14, "5 eV": 12}, "plasmonic_quality_−ε1/ε2_at_633_nm": 0.08, "colour_CIELAB": {"L*": 79, "a*": -3, "b*": 8, "C*": 8}, "sunlight_absorbed_by_an_opaque_piece_percent": 41, "daylight_through_a_10_nm_film_percent": 23, "width_of_hyperbolic_range_eV": 0.0, "absorption_of_a_small_sphere_in_water_um2_per_um3": {"400 to 700 nm": 16, "700 to 1350 nm": 5.4}, "mean_interband_ε2_from_800_to_2500_nm": 31}, "ground_state": {"method": "r²SCAN", "program": "dft", "energy_above_hull_meV_per_atom": 92, "magnetic_order": "none"}, "notes_on_the_results": {"notes": ["The free electrons' plasma energy is 5.10 eV (5.4 across c and 4.4 along c). The plasmon is given for light polarised across c, where the crystal conducts best. That polarisation's ε₁ first rises through zero at 2.75 eV, but with an ε₂ of 11 that is too damped to count as a plasmon. The lowest zero that is sharp, or has little loss, is the plasmon at 15.08 eV.", "Up to 8 eV, the mean ε₂ of the transitions between bands has a local peak of 13 at 5.0 eV. For light polarised across c, the ε₂ of the transitions between bands is already over 1 at 0.3 eV, the lowest energy that is looked at, so no onset is given. A clear window, in which it stays under 1 just above the plasmon, is looked for only where the plasmon lies under 5 eV.", "At 633 nm, by axis, ε is −5.0 + 18i across c and 5.1 + 25i along c. Depending on the polarisation, it reflects 58% across c and 54% along c, a contrast of 4 points.", "The absorption of a small sphere of it in water has no strong, clear peak between 0.5 and 5 eV, but rises to 43 μm² per μm³ by 5 eV. The sphere's plasmon needs ε₁ near −3.5 and a small ε₂.", "From 1.34 eV to 2.28 eV, ε₁ is negative for one polarisation and positive for another, and that is the widest of several such stretches. But to count as hyperbolic it has to be larger in size than ε₂ in both, and no such range is 0.05 eV wide. Within that stretch it comes nearest at 1.46 eV, where ε is −6.7 + 23i across c and 5.8 + 19i along c."]}, "run_times": {"this_property": ["r²SCAN single point with independent-particle optics (7 atoms, 490 k-points, 245-point k-mesh for the optics, 91 bands, k·p interpolation between the k-points): 42 s on 4 vCPUs (AMD EPYC)."]}}